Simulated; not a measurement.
{"formula": "BaAmF5", "space_group": "C2/c", "property": "refractive index and optical absorption", "method": {"name": "r²SCAN by independent particles, moved to HSE06's gap, without excitons, local fields, phonons or spin–orbit coupling", "program": "dft", "known_error": "In our test on PbTe, whose gap spin–orbit coupling nearly closes, this method falsely made it a solar cell of 28% efficiency."}, "notes": ["Spin–orbit coupling, which is left out, splits a partly filled f shell, and may change the gap and this spectrum markedly.", "The onsets share the error of HSE06's gap. We have no test on such magnets, and in our tests on four magnetic dioxides of actinides HSE06 missed the measured gap by 0.3 eV on average.", "Coordinates of k are in the reciprocal axes of the conventional cell.", "The remaining notes are on the crystal's structure and ground state.", "One compound that might be among its lowest competing phases, Ba₄Am₃F₁₇ (structure by analogy, space group P1, with 48 atoms in its primitive cell), went uncalculated, so the energy above the hull may be too low.", "Nearly all the compounds of Am from which the hull is built are copies of like elements' compounds, so a missing competing phase is likelier than usual.", "A partly filled 5f shell has several states in r²SCAN, and a calculation can end in one that is up to 0.1 eV per atom above the lowest, with another gap and another ranking of the magnetic orders. In our tests against measurement, r²SCAN bound trivalent americium too weakly, by about 0.8 eV for each Am atom, and tetravalent by 0.4. So it can make americium divalent where it really isn't.", "The ground state's moments on americium are the spins alone, without the orbital moments that spin–orbit coupling brings. In trivalent americium, the usual kind, the orbital moment cancels the spin, so americium may really have no moment.", "r²SCAN puts the filled 5f levels of americium too high and the empty ones too low, so the real gap may be much wider than r²SCAN's, as it was by 1.5 to 2 eV in our tests of three dioxides.", "With spin–orbit coupling a gap in r²SCAN is usually too narrow, so it needn't be nearer the real one than the gap without.", "r²SCAN can choose the wrong magnetic order, or give one to a crystal that really has none."], "caution": "Some of these results are doubtful; see the notes after them.", "values": {"refractive_index_at_long_wavelengths": 1.56, "electronic_permittivity": 2.44, "refractive_index_at_589_nm": 1.57, "refractive_index_at_589_nm_by_polarisation": {"at 34° from c": 1.56, "along b": 1.58, "at 37° from a": 1.58}, "birefringence_at_long_wavelengths": 0.016, "birefringence_at_589_nm": 0.017, "abbe_number": 80, "onset_of_direct_absorption_at_1_per_μm_eV": 3.84, "onset_above_band_gap_eV": 0.05, "onset_of_direct_absorption_at_10_per_μm_eV": 7.61, "direct_absorption_at_589_nm_per_μm": 0, "efficiency_of_an_ideal_solar_cell_0.5_μm_thick_by_direct_absorption_percent": 0.2}, "structure": {"cell": {"a": 4.506, "b": 16.578, "c": 6.026, "beta": 92.91}, "sites": [["Ba", "4e", 0, 0.176, 0.25], ["Am", "4e", 0, 0.4254, 0.25], ["F", "4e", 0, 0.8797, 0.25], ["F", "8f", 0.0133, 0.3121, 0.0061], ["F", "8f", 0.2273, 0.4606, 0.6007]], "relaxed_in": "r²SCAN", "starting_structure": "a guess, made by putting other elements into another crystal's structure, with its cell estimated from like compounds, by learned potentials and a fit to DFT's volumes"}, "ground_state": {"method": "r²SCAN", "program": "dft", "energy_above_hull_meV_per_atom": 0, "magnetic_order": "antiferromagnetic"}, "notes_on_the_results": {"notes": ["Spin–orbit coupling takes much of r²SCAN's gap, so this spectrum, which lacks it, may be far from the real one.", "Every transition is moved up by 2.90 eV, which makes the least direct gap 3.82 eV, as in HSE06. The band gap in HSE06 is 3.79 eV, and without phonons nothing is absorbed between the two.", "The transition across r²SCAN's least direct gap, at the zone-boundary point k = (0, 1, 0.5), is forbidden or nearly so: its Kane energy 2|p|²/m is under 0.01 eV. No transition at that point up to 3.0 eV higher has a mean Kane energy of 1 eV.", "Some polarisation reaches 1 per μm at 3.82 eV, and each has done so by 6.48 eV. But they don't all reach it at once until 7.06 eV.", "Up to 11 eV, the mean ε₂, smoothed by 0.1 eV, has peaks of 0.73 at 7.9 eV and 0.56 at 9.7 eV.", "The shift exceeds the gap that it corrects, so the strength of the absorption near the edge is uncertain. Where that absorption is strong, the index is uncertain too, even at long wavelengths. In a magnet one shift for all transitions is crude, and those within an ion's own shell, which colour many such crystals, are missing. With Am, spin–orbit coupling could lower the edge by anything from almost nothing to about 1.2 eV, and no value from this spectrum is corrected for that. If p, d or f levels of Am form a band edge, spin–orbit coupling mixes them, which can brighten a weak or forbidden transition, though not one that parity forbids, and can shrink the spread between polarisations. r²SCAN misplaces the f levels of Am, so the transitions from or to them are unreliable."]}, "run_times": {"this_property": ["HSE06 single point with band energies, 2 runs (14 atoms, 36 k-points, bands at 4 k-points, spin-polarised): 1.8 min each on 16 vCPUs (AMD EPYC).", "PBEsol+U single point, 2 runs (14 atoms, 15 k-points, spin-polarised): 25 to 28 s each on 4 vCPUs (Intel Xeon).", "PBEsol+U search for the lowest filling of the orbitals (14 atoms, 15 k-points, spin-polarised, light settings): 47 s on 4 vCPUs (Intel Xeon).", "r²SCAN single point with independent-particle optics, 2 runs (14 atoms, 162 k-points, spin-polarised): 2.6 min (1 k-point for the optics, 53 empty bands) and 6.3 min (81 empty bands, k·p interpolation between the k-points) on 16 vCPUs.", "Together these used 3.4 vCPU-hours."]}}